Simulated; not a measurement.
{"formula": "Nb12O29(SeO4)", "space_group": "C2", "property": "relaxed structure and formation energy", "method": {"name": "r²SCAN", "program": "dft", "known_error": "On oxides and halides in our tests, it missed measured formation enthalpies by 0.07 eV per atom and volumes by 1% on average. Its competing phases and elements may have used any of our builds. Put on one zero, their energies agreed within 0.13 meV per atom in nine of ten, but about one magnetic run in fifty ended in another state."}, "notes": ["A learned potential took the relaxation's first steps, and DFT finished it. No distortion of lower symmetry was looked for, except any that an order of spins or orbitals brings, so the crystal may be unstable against one.", "The hull is built from a list of measured and predicted phases of these elements, in the same method. Most of those were relaxed by a learned potential and then loosely by DFT, which in a few left the potential's cell as it was.", "In our tests the cohesive energies of 22 transition metals missed by 0.4 eV per atom on average, and a compound carries its elements' errors in proportion.", "A label such as Nb1 counts that element's sites, in the structure's order.", "The formation energy is relative to bcc Nb, trigonal Se and O₂ molecules.", "Our list of phases has no other structure of this formula, so none was compared.", "The gap in r²SCAN is typically 20 to 30% too narrow, by our tests."], "structure": {"cell": {"a": 22.306, "b": 3.826, "c": 17.747, "beta": 123.4}, "sites": [["Nb", "4c", 0.0385, 0, 0.289], ["Nb", "4c", 0.082, 0.9647, 0.6203], ["Nb", "4c", 0.129, 0.5028, 0.2267], ["Nb", "4c", 0.1298, 0.0098, 0.9548], ["Nb", "4c", 0.2039, 0.001, 0.5309], ["Nb", "4c", 0.2495, 0.5114, 0.1351], ["Se", "2a", 0, 0.2572, 0], ["O", "2b", 0, -0.0067, 0.5], ["O", "4c", 0.0237, 0.998, 0.6745], ["O", "4c", 0.0277, 0.4908, 0.0913], ["O", "4c", 0.0477, 0.0054, 0.8447], ["O", "4c", 0.0503, 0.4999, 0.2698], ["O", "4c", 0.0687, 0.0219, 0.0183], ["O", "4c", 0.0902, 0.4922, 0.6315], ["O", "4c", 0.1043, 0.9972, 0.2274], ["O", "4c", 0.1242, 0.9989, 0.4049], ["O", "4c", 0.147, 0.5159, 0.9912], ["O", "4c", 0.1483, -0.0006, 0.5761], ["O", "4c", 0.1747, 0.0022, 0.7511], ["O", "4c", 0.1786, 0.51, 0.173], ["O", "4c", 0.1951, 0.0185, 0.9201], ["O", "4c", 0.2049, 0.4948, 0.3453], ["O", "4c", 0.2223, 0.499, 0.521], ["O", "4c", 0.2245, 0.0132, 0.1023]], "relaxed_in": "r²SCAN", "before_relaxation": {"source": "a guess, made by putting other elements into another crystal's structure, and relaxing or resizing it with learned potentials", "space_group": "C2", "cell": {"a": 22.336, "b": 3.828, "c": 17.781, "beta": 123.38}, "sites": [["Nb", "4c", 0.0393, 0, 0.2898], ["Nb", "4c", 0.0814, 0.9626, 0.62], ["Nb", "4c", 0.1292, 0.5014, 0.2269], ["Nb", "4c", 0.1299, 0.0104, 0.9541], ["Nb", "4c", 0.2044, 0.0053, 0.5316], ["Nb", "4c", 0.2497, 0.5145, 0.1359], ["Se", "2a", 0, 0.2558, 0], ["O", "2b", 0, 0.0019, 0.5], ["O", "4c", 0.0221, 0.9986, 0.6726], ["O", "4c", 0.0295, 0.4923, 0.0911], ["O", "4c", 0.0488, 0.0045, 0.844], ["O", "4c", 0.0508, 0.4984, 0.2698], ["O", "4c", 0.0678, 0.0196, 0.0156], ["O", "4c", 0.089, 0.4933, 0.6287], ["O", "4c", 0.104, 0.9956, 0.2261], ["O", "4c", 0.1244, 0.9962, 0.4047], ["O", "4c", 0.1468, 0.5174, 0.9911], ["O", "4c", 0.1494, 0.0035, 0.577], ["O", "4c", 0.1733, 0.0068, 0.751], ["O", "4c", 0.1802, 0.5084, 0.1754], ["O", "4c", 0.1957, 0.0178, 0.9203], ["O", "4c", 0.2044, 0.4922, 0.3459], ["O", "4c", 0.2228, 0.4996, 0.522], ["O", "4c", 0.225, 0.0146, 0.1038]]}}, "values": {"formation_energy_eV_per_atom": -2.704, "energy_above_hull_meV_per_atom": 0, "cohesive_energy_eV_per_atom": 6.47, "band_gap_eV": 2.51, "gap_is_direct": false, "least_direct_gap_eV": 2.66, "density_g_per_cm3": 4.52, "volume_Å3_per_atom": 13.74, "magnetic_order": "none", "dimensions_of_bonding": 3, "is_polar": true, "nearest_neighbours_Å": {"Se–O": 1.64, "Nb–O": 1.78}, "neighbours": {"Nb1 and Nb2": "6 O at 1.82 to 2.26 Å [NbO₆ octahedron, uneven bonds, angles 74 to 105°]", "Nb3 and Nb4": "6 O at 1.80 to 2.29 Å [NbO₆ octahedron, uneven bonds, angles 74 to 105°]", "Nb5 and Nb6": "6 O (5 at 1.78 to 2.03 and 1 at 2.29 to 2.31 Å) [NbO₆ octahedron, uneven bonds, angles 74 to 107°]", "Se": "4 O (2 at 1.64 and 2 at 1.65 Å) [SeO₄ tetrahedron, angles 107 to 114°]", "O1, O2, O7, O9, O11, O13, O14 and O15": "2 Nb at 1.81 to 2.03 Å (169 to 175° apart)", "O3 and O6": "1 Se at 1.64 to 1.65 Å and 1 Nb at 2.20 to 2.21 Å (Se–O–Nb 133°)", "O4 and O12": "2 Nb (1 at 1.78 to 1.80 and 1 at 2.08 to 2.10 Å) (172 to 176° apart)", "O5, O8, O10, O16 and O17": "3 Nb (2 at 1.97 to 2.01 and 1 at 2.26 to 2.31 Å, the nearest two 147 to 149° apart)"}, "shortest_distances_of_other_pairs_Å": {"Nb–Nb": 3.37}, "lowest_mixture_of_other_formulas": [{"formula": "Nb2O5", "space_group": "C2/c", "share_of_atoms": 0.875, "formation_energy_eV_per_atom": -2.889, "structure_is_from": "the Materials Project"}, {"formula": "Nb2O2(Se2O5)(SeO3)2", "space_group": "Pc", "share_of_atoms": 0.103, "formation_energy_eV_per_atom": -1.531, "structure_is_from": "the Materials Project"}, {"formula": "O2", "space_group": "C2/m", "share_of_atoms": 0.022, "formation_energy_eV_per_atom": -0.028, "structure_is_from": "the Materials Project"}], "energy_above_that_mixture_meV_per_atom": -17}, "notes_on_the_results": {"notes": ["Through their 6 O, Nb1, Nb5 and Nb6 each share edges with 2 Nb, and corners with 5 Nb (Nb–O–Nb 148 to 176°). Through its 6 O, Nb2 shares corners with 6 Nb (Nb–O–Nb 169 to 176°). Through their 6 O, Nb3 and Nb4 each share edges with 2 Nb, and corners with 4 Nb (Nb–O–Nb 147 to 172°) and 1 Se. Through its 4 O, Se shares corners with 4 Nb.", "The relaxed crystal is itself among the listed phases, one built by analogy with a form of Nb₁₂WO₃₃.", "No moments survive from a start with parallel spins.", "The band gap is indirect, from a point near k = (0, 0.49, 0) to Γ. The least direct gap lies at a point near k = (0.5, 0, −0.28). Here k is in the reciprocal axes of the conventional cell."]}, "run_times": {"relaxation_and_ground_state": ["The learned potential PET-MAD, first guess at the structure, which DFT may not use (46 atoms): 28 s on 4 vCPUs (AMD EPYC).", "r²SCAN single point, 2 runs (46 atoms): 25 s (24 k-points, spin-polarised) and 41 s (80 k-points) on 16 vCPUs (AMD EPYC).", "r²SCAN relaxation (46 atoms, 24 k-points, 7 steps): 47 s on 16 vCPUs (AMD EPYC).", "r²SCAN single point with band energies, 4 runs (46 atoms, 24 k-points): from 23 s (bands at 11 k-points) to 37 s (bands at 35 k-points) on 16 vCPUs (AMD EPYC), summing to 1.9 min.", "Together these used 62 vCPU-minutes."]}}